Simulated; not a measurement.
{"property": "formation energy and charge levels of a defect in a 2D semiconductor or insulator", "host": "monolayer WSe₂ (2H) under 2% biaxial compression", "formula": "WSe2", "defect": "Ni on a site of W", "symbol": "Ni_W", "series": ["Atoms on a site of W, in monolayer WSe₂ under 2% biaxial compression, with what is put in changing", "Ni_W in monolayer WSe₂, with the biaxial strain changing"], "method": "Plane-wave PAW DFT in our DFT code, on a free-standing monolayer that repeats only in its plane, with no symmetry and no vibrations. r²SCAN+rVV10 made 92 rough relaxations in a cell of 48 sites at one k-point, from different sites, remade bonds, random moves and net spins, and from the lowest neutral shapes among 120 relaxations in a learned potential. The search had no starts from the learned potential PET-MAD. In 3,051 other cases its starts gave a neutral form over 0.1 eV (4% of a typical gap) below the other first starts' in 1.0%, and such a form of another defect in 2.4%. That test covered only neutral states. r²SCAN+rVV10 relaxed the lowest few at each charge in the main cell of 108 sites at Γ, and HSE06, which has no dispersion here, relaxed the lowest few of those, and each charge's shape at the next. r²SCAN+rVV10 also tried HSE06's lowest. rev-vdW-DF2 relaxed only r²SCAN+rVV10's lowest, or failing that HSE06's. Each of these three functionals has its own lattice, which is strained and held. Forces were brought under 0.025 eV/Å. The charges from −2 to +2 were tried. The screened hybrid is a single point on HSE06's structure. It is r²SCAN with a share of exact exchange that follows the sheet's calculated screening, from 7% at short range to 100% at long range. Spin–orbit coupling is only in the values that name it, which are single points with any moment along the normal. Each listed charge's lowest state in the main cell was tested by our DFT code's search for lower electronic states. A charged cell is corrected to a lone defect by our own form of the dielectric-slab correction (after Komsa and others, Phys. Rev. X 4, 031044), with r²SCAN+rVV10's static polarisabilities and the far atoms' potentials.", "lab_check_and_known_error": "This kind missed its lab check for levels, sites and ionisation energies, and passed it for the type of doping. The levels were measured by tunnelling in Mo and W dichalcogenides on substrates, while these sheets are free, and are themselves uncertain by 0.1 to 0.35 eV. With spin–orbit shifts added, HSE06's one-electron levels missed 21 measured depths by 0.30 eV on average (14% of the gap, against a mark of 10%), mostly by being shallower, and ordered 87% of clearly different pairs rightly. Its charge transition levels missed 12 by 0.29 eV (15%), the screened hybrid's by 0.27 (14%), and both ordered only 55% rightly. HSE06 had the measured type of doping in 24 of 26 cases, and the site, shape or spin in 10 of 14, some of them measured on thicker crystals, and two hosts' ionisation energies missed by 3% on average. Before doubtful measurements were set aside those were 25 of 29, 10 of 15 and, for three hosts, 6%. No formation energy was checked against a measurement. In r²SCAN+rVV10, and mostly in Mo and W dichalcogenides, a cell about twice as large moved formation energies and levels by 0.02 eV on average (under 1% of the mean energy or gap), though a shallow carrier's can move by 0.2. In that functional VASP repeated 49 formation energies to 0.02 eV on average (0.7% of their mean size), and 99 levels to under 0.01 eV (0.3% of the gap). In 59 cases from across this kind, a search with three times the starts found an HSE06 state that was over 0.1 eV lower (4% of a typical gap) at 10 of 195 charges, by up to 0.85 eV, though at none in a Mo or W dichalcogenide.", "definitions": "A defect counts as named while its guests stay near their sites and no other atom leaves its own by most of a bond. Other defects of the same atoms, such as swaps, weren't searched in full. Charge transition levels are thermodynamic, between the lowest shapes and spins found at each charge, and include the weakly screened energy of charging a sheet in vacuum. Of the band gaps, only the screened hybrid's and G₀W₀'s have that energy too, so a level just beyond another method's edge (a negative depth) can be inside a free sheet's gap. The screened hybrid's depths can be a few tenths of an eV too large, as its gap is mostly wider than G₀W₀'s and lacks spin–orbit coupling. A substrate or a dielectric would narrow the gap, and make donors and acceptors shallower. A carrier spreads over the cell if its mean weight on the outer half of the atoms is over 60% of that on all. A charge that is only such a carrier isn't counted, and a method that doesn't hold a charge has no value for its levels. A defect that is positive at mid-gap acts as a donor, and one that is negative as an acceptor, while a neutral one may still be a deep trap. There two charges are given where a level lies within 0.1 eV, and a neutral defect's spread carrier counts as given up. The screening length is 2π times the in-plane polarisability. One-electron levels are Kohn–Sham eigenvalues above that method's valence band, aligned by the far atoms with no charge correction. They're among the ten bands on either side of the last filled one, less those that spread over the cell. Without spin or spin–orbit coupling each holds two electrons. HSE06's solid reservoirs have r²SCAN+rVV10's cells, which are scaled to its own minimum unless they hold layers, chains or molecules. In a limit that is rich in one of the host's elements, the monolayer sets the other's, and no further compound is considered. A method in which the monolayer is unstable against its elements has no such limits. Heights count from the bent sheet, and nearest atoms are in Å from the defect's middle, with z along the normal. Moments are Hirshfeld's. A small v is a vacancy.", "notes": ["The functionals differ over magnetic metals, and HSE06 suits them least, so formation energies from metallic Ni are less sure, though the levels don't rest on that. In HSE06, r²SCAN+rVV10 and rev-vdW-DF2 that metal has 0.9, 0.7 and 0.6 μB, and a cohesion of 3.4, 4.8 and 4.9 eV an atom.", "Ni_W(+1) has another spin within 0.05 eV in HSE06, so its spin is undecided.", "Ni_W(0) has another spin within 0.05 eV in HSE06, so its spin is undecided.", "Ni_W(0) has opposed moments in HSE06, which favours them, so it may be a broken-symmetry stand-in for the true spin state. Its largest moment is 0.3 μB there, and 0.3 in r²SCAN+rVV10.", "Ni_W(-1) is counted, in r²SCAN+rVV10 and the runs that start from it, with a net spin of 1 μB and another shape. There: One Ni lies 0.26 Å along the normal and 0.61 Å sideways from a site of W, with 5 Se at 2.31 (×4) and 2.46 Å and 3 W at 2.78, 2.81 and 3.34 Å. From it, that site's other neighbours are 1 Se at 3.40 Å.", "In HSE06 the level to the charge +2 lies well inside the valence band, and isn't listed."], "host_values": {"lattice_constants_Å": {"HSE06": [3.221], "r²SCAN+rVV10": [3.233], "rev-vdW-DF2": [3.238]}, "bonds_in_HSE06_Å": {"W–Se": [2.51]}, "band_gap_eV": {"HSE06": 2.15, "screened hybrid": 2.67, "r²SCAN+rVV10": 1.77, "rev-vdW-DF2": 1.55, "r²SCAN+rVV10 with spin–orbit coupling": 1.42}, "valence_band_from_the_vacuum_eV": {"HSE06": -5.4, "screened hybrid": -5.7, "r²SCAN+rVV10": -5.26, "rev-vdW-DF2": -5.24, "r²SCAN+rVV10 with spin–orbit coupling": -5.03}, "static_screening_length_in_r²SCAN+rVV10_Å": 43.5, "formation_energy_eV_per_formula_unit": {"HSE06": -1.9, "r²SCAN+rVV10": -1.58, "rev-vdW-DF2": -1.44}}, "formation_energy_when_neutral_eV": {"from fcc Ni and bcc W": {"HSE06": 3.9, "r²SCAN+rVV10": 3.57, "rev-vdW-DF2": 3.49}, "on the two limits": "They are lower bounds, since a guest's own compounds with the host's elements may form first, which can raise them by several eV.", "W-rich, with Ni from fcc Ni": {"HSE06": 3.9, "r²SCAN+rVV10": 3.57, "rev-vdW-DF2": 3.49}, "Se-rich, with Ni from fcc Ni": {"HSE06": 1.99, "r²SCAN+rVV10": 1.98, "rev-vdW-DF2": 2.05}}, "charge_with_the_Fermi_level_at_mid_gap": {"HSE06": "0", "screened hybrid": "0", "r²SCAN+rVV10": "0", "rev-vdW-DF2": "0"}, "charges_stable_within_the_gap": {"HSE06": [1, 0, -1], "screened hybrid": [1, 0, -1, -2]}, "charge_transition_levels": [{"transition": "(+1/0)", "from_the_vacuum_eV": {"HSE06": -5.16, "screened hybrid": -5.17, "r²SCAN+rVV10": -5.16, "rev-vdW-DF2": -5.16, "r²SCAN+rVV10 with spin–orbit coupling": -5.13}, "above_the_valence_band_eV": {"HSE06": 0.25, "screened hybrid": 0.53, "r²SCAN+rVV10": 0.11, "rev-vdW-DF2": 0.08, "r²SCAN+rVV10 with spin–orbit coupling": -0.1}, "below_the_conduction_band_eV": {"HSE06": 1.9, "screened hybrid": 2.14, "r²SCAN+rVV10": 1.66, "rev-vdW-DF2": 1.47, "r²SCAN+rVV10 with spin–orbit coupling": 1.52}}, {"transition": "(0/-1)", "caution": "Some of these results are doubtful; see the notes after them.", "from_the_vacuum_eV": {"HSE06": -4.2, "screened hybrid": -4.11, "r²SCAN+rVV10": -4.12, "rev-vdW-DF2": -4.23, "r²SCAN+rVV10 with spin–orbit coupling": -4.1}, "above_the_valence_band_eV": {"HSE06": 1.21, "screened hybrid": 1.59, "r²SCAN+rVV10": 1.15, "rev-vdW-DF2": 1.0, "r²SCAN+rVV10 with spin–orbit coupling": 0.92}, "below_the_conduction_band_eV": {"HSE06": 0.94, "screened hybrid": 1.08, "r²SCAN+rVV10": 0.62, "rev-vdW-DF2": 0.54, "r²SCAN+rVV10 with spin–orbit coupling": 0.5}, "notes_on_the_results": {"caution": ["At the charge -1, r²SCAN+rVV10 has another shape or spin than HSE06, and rev-vdW-DF2 starts from that."]}}, {"transition": "(-1/-2)", "caution": "Some of these results are doubtful; see the notes after them.", "from_the_vacuum_eV": {"HSE06": -3.11, "screened hybrid": -3.24, "r²SCAN+rVV10": -3.28, "rev-vdW-DF2": -3.34, "r²SCAN+rVV10 with spin–orbit coupling": -3.26}, "above_the_valence_band_eV": {"HSE06": 2.29, "screened hybrid": 2.46, "r²SCAN+rVV10": 1.98, "rev-vdW-DF2": 1.89, "r²SCAN+rVV10 with spin–orbit coupling": 1.76}, "below_the_conduction_band_eV": {"HSE06": -0.14, "screened hybrid": 0.21, "r²SCAN+rVV10": -0.22, "rev-vdW-DF2": -0.35, "r²SCAN+rVV10 with spin–orbit coupling": -0.34}, "notes_on_the_results": {"caution": ["At the charge -1, r²SCAN+rVV10 has another shape or spin than HSE06, and rev-vdW-DF2 starts from that."]}}], "agreement_of_the_methods": "HSE06, r²SCAN+rVV10 and rev-vdW-DF2 agree on the sign of the formation energy from the elements, and span 0.41 eV, or 11% of the largest. HSE06, screened hybrid, r²SCAN+rVV10 and rev-vdW-DF2 agree on its charge at mid-gap. From the vacuum, the 4 functionals' (+1/0) levels span 0.01 eV, or 0% of HSE06's gap. From the vacuum, the 4 functionals' (0/-1) levels span 0.12 eV, or 6% of HSE06's gap. From the vacuum, the 4 functionals' (-1/-2) levels span 0.23 eV, or 11% of HSE06's gap.", "states": [{"charge": 1, "method": "HSE06", "net_spin_μB": 1, "structure": "One Ni lies 0.24 Å along the normal and 0.51 Å sideways from a site of W, with 5 Se at 2.30 (×2), 2.33 (×2) and 2.49 Å and 4 W at 2.84, 2.88, 3.24 and 3.41 Å. From it, that site's other neighbours are 1 Se at 3.36 Å.", "largest_moments_μB": ["W 0.34", "W 0.34", "Ni 0.06"], "Bader_charges_e": ["Ni +0.31"], "one_electron_levels_in_the_gap_eV": {"HSE06": ["0.01: up, filled, 77% on Se, 19% on W, 5% on Ni", "0.16: up, filled, 62% on W, 35% on Se", "0.88: up, empty, 58% on W, 37% on Se, 6% on Ni", "1.16: up, empty, 44% on W, 40% on Se, 15% on Ni", "1.61: up, empty, 58% on Se, 32% on Ni, 11% on W", "0.02: down, filled, 77% on Se, 18% on W, 5% on Ni", "0.88: down, empty, 58% on W, 37% on Se, 6% on Ni", "1.14: down, empty, 61% on W, 34% on Se, 5% on Ni", "1.23: down, empty, 43% on W, 41% on Se, 16% on Ni", "1.70: down, empty, 57% on Se, 32% on Ni, 11% on W"], "r²SCAN+rVV10 with spin–orbit coupling": ["0.02: filled", "0.34 (×2): empty", "0.53: empty", "0.61: empty", "0.68: empty", "0.79: empty", "0.86: empty"]}, "charge_correction_eV": 0.74, "nearest_atoms": ["Ni 0.00 0.00 -0.26", "Se 0.11 2.22 -1.39", "Se 1.55 -0.33 1.46", "Se -1.63 -0.51 -1.79", "Se 1.72 -0.42 -1.75", "Se -1.48 -0.42 1.49", "Se 0.11 2.55 1.92", "W -1.59 -2.34 -0.11", "W 1.72 -2.31 -0.10", "W -3.20 0.46 -0.05", "W -1.48 3.34 0.16", "W 3.36 0.54 -0.03", "W 1.74 3.35 0.14", "Se 0.08 -3.25 -1.78", "Se 0.07 -3.20 1.58"], "next_states_found": [{"higher_by_eV": {"HSE06": 0.04}, "net_spin_μB": 3, "structure": "One Ni lies 0.17 Å sideways from a site of W, with 6 Se at 2.45 (×2), 2.50 (×2) and 2.54 (×2) Å and 4 W at 3.13 (×2) and 3.23 (×2) Å."}, {"higher_by_eV": {"HSE06": 0.07}, "net_spin_μB": 3, "structure": "One Ni lies 0.42 Å sideways from a site of W, with 6 Se at 2.33 (×4), 2.66 and 2.80 Å and 4 W at 2.92 (×2) and 3.34 (×2) Å."}]}, {"charge": 0, "method": "HSE06", "net_spin_μB": 0, "structure": "One Ni lies 0.24 Å along the normal and 0.56 Å sideways from a site of W, with 5 Se at 2.30 (×2), 2.32 (×2) and 2.48 Å and 4 W at 2.82 (×2) and 3.36 (×2) Å. From it, that site's other neighbours are 1 Se at 3.36 Å.", "largest_moments_μB": ["W -0.34", "W 0.34", "W 0.32", "W -0.32", "W 0.05", "W -0.05"], "Bader_charges_e": ["Ni +0.33"], "one_electron_levels_in_the_gap_eV": {"HSE06": ["0.21: up, filled, 79% on Se, 17% on W", "0.32: up, filled, 58% on W, 38% on Se", "1.28: up, empty, 60% on W, 35% on Se, 5% on Ni", "1.41: up, empty, 43% on W, 42% on Se, 16% on Ni", "1.88: up, empty, 56% on Se, 32% on Ni, 12% on W", "0.21: down, filled, 79% on Se, 17% on W", "0.32: down, filled, 58% on W, 38% on Se", "1.28: down, empty, 60% on W, 35% on Se, 5% on Ni", "1.41: down, empty, 43% on W, 42% on Se, 16% on Ni", "1.88: down, empty, 56% on Se, 32% on Ni, 12% on W"], "r²SCAN+rVV10 with spin–orbit coupling": ["0.04 (×2): filled", "0.16 (×2): filled", "0.66 (×2): empty", "0.84 (×2): empty", "1.04 (×2): empty"]}, "nearest_atoms": ["Ni 0.00 0.00 0.27", "Se 1.92 -1.11 1.38", "Se -1.03 -1.16 -1.46", "Se 0.49 1.47 -1.46", "Se 0.49 1.66 1.77", "Se -1.20 -1.26 1.78", "Se 2.22 -1.28 -1.91", "W -1.13 2.58 0.11", "W -2.80 -0.31 0.11", "W 2.12 -3.10 -0.14", "W 3.74 -0.29 -0.14", "W -1.16 -3.14 0.04", "W 2.14 2.57 0.04", "Se -2.76 1.59 1.77", "Se -2.71 1.57 -1.57"], "next_states_found": [{"higher_by_eV": {"HSE06": 0.0}, "net_spin_μB": 2, "structure": "One Ni lies 0.25 Å along the normal and 0.54 Å sideways from a site of W, with 5 Se at 2.30 (×2), 2.32 (×2) and 2.48 Å and 4 W at 2.83 (×2) and 3.36 (×2) Å. From it, that site's other neighbours are 1 Se at 3.36 Å."}, {"higher_by_eV": {"HSE06": 0.04}, "net_spin_μB": 4, "structure": "One Ni lies 0.15 Å sideways from a site of W, with 6 Se at 2.47 (×4) and 2.53 (×2) Å and 6 W at 3.11 (×2), 3.31 (×2) and 3.38 (×2) Å."}]}, {"charge": -1, "method": "HSE06", "net_spin_μB": 5, "structure": "One Ni lies on a site of W, with 6 Se at 2.49 Å and 6 W at 3.27 Å.", "largest_moments_μB": ["Ni 1.44", "W 0.29", "W 0.29", "W 0.29", "W 0.29", "W 0.29", "W 0.29"], "Bader_charges_e": ["Ni +0.59"], "one_electron_levels_in_the_gap_eV": {"HSE06": ["0.27 (×2): up, filled, 79% on Se, 11% on Ni, 10% on W", "0.45: up, filled, 60% on W, 34% on Se, 5% on Ni", "0.56 (×2): up, filled, 52% on W, 42% on Se, 5% on Ni", "1.60: down, empty, 59% on W, 34% on Se, 7% on Ni", "1.66 (×2): down, empty, 49% on W, 41% on Se, 10% on Ni"], "r²SCAN+rVV10 with spin–orbit coupling": ["0.14: filled", "0.19: filled", "0.29: filled", "0.49 (×2): filled", "0.79: empty", "0.98: empty", "1.06: empty", "1.21 (×2): empty"]}, "charge_correction_eV": 0.8, "nearest_atoms": ["Ni 0.00 0.00 0.00", "Se -1.62 -0.93 -1.65", "Se 0.00 1.87 1.65", "Se 0.00 1.86 -1.65", "Se 1.62 -0.93 1.65", "Se 1.61 -0.93 -1.65", "Se -1.62 -0.93 1.65", "W 3.27 -0.01 0.00", "W 1.62 2.84 0.00", "W -1.63 2.84 0.00", "W 1.65 -2.83 0.00", "W -3.27 -0.01 0.00", "W -1.65 -2.83 0.00"], "next_states_found": [{"higher_by_eV": {"HSE06": 0.13}, "net_spin_μB": 1, "structure": "One Ni lies 0.24 Å along the normal and 0.59 Å sideways from a site of W, with 5 Se at 2.30 (×4) and 2.47 Å and 4 W at 2.79, 2.82, 3.32 and 3.43 Å. From it, that site's other neighbours are 1 Se at 3.35 Å."}, {"higher_by_eV": {"HSE06": 0.16}, "net_spin_μB": 3, "structure": "One Ni lies 0.22 Å along the normal and 0.54 Å sideways from a site of W, with 5 Se at 2.31 (×4) and 2.58 Å and 4 W at 2.83 (×2) and 3.34 (×2) Å. From it, that site's other neighbours are 1 Se at 3.35 Å."}]}, {"charge": -2, "method": "HSE06", "net_spin_μB": 0, "structure": "One Ni lies 0.25 Å along the normal and 0.61 Å sideways from a site of W, with 5 Se at 2.29 (×4) and 2.44 Å and 4 W at 2.78 (×2) and 3.40 (×2) Å. From it, that site's other neighbours are 1 Se at 3.35 Å.", "Bader_charges_e": ["Ni +0.34"], "one_electron_levels_in_the_gap_eV": {"HSE06": ["0.55: filled, 81% on Se, 15% on W", "0.74: filled, 60% on W, 36% on Se", "0.92: filled, 60% on W, 35% on Se, 5% on Ni", "1.80: empty, 45% on Se, 40% on W, 15% on Ni"], "r²SCAN+rVV10 with spin–orbit coupling": ["0.34 (×2): filled", "0.53 (×2): filled", "0.71 (×2): filled", "1.18 (×2): empty", "1.39 (×2): empty"]}, "charge_correction_eV": 3.14, "nearest_atoms": ["Ni 0.00 0.00 0.29", "Se 1.90 -1.10 1.36", "Se -0.94 -1.19 -1.43", "Se 0.56 1.41 -1.43", "Se 0.56 1.64 1.79", "Se -1.14 -1.31 1.79", "Se 2.21 -1.28 -1.88", "W -1.06 2.57 0.12", "W -2.75 -0.37 0.12", "W 2.12 -3.13 -0.11", "W 3.77 -0.27 -0.11", "W 2.24 2.54 0.04", "W -1.08 -3.21 0.04", "Se -2.69 1.55 1.77", "Se -2.64 1.53 -1.55"], "next_states_found": [{"higher_by_eV": {"HSE06": 0.07}, "net_spin_μB": 4, "structure": "One Ni lies 0.15 Å sideways from a site of W, with 6 Se at 2.44 (×2) and 2.51 (×4) Å and 4 W at 3.16 (×2) and 3.25 (×2) Å."}, {"higher_by_eV": {"HSE06": 0.11}, "net_spin_μB": 2, "structure": "One Ni lies 0.23 Å along the normal and 0.59 Å sideways from a site of W, with 5 Se at 2.30 (×3), 2.32 and 2.58 Å and 4 W at 2.79, 2.82, 3.32 and 3.42 Å. From it, that site's other neighbours are 1 Se at 3.36 Å."}]}], "lowest_neutral_shapes_of_the_search": [{"method": "r²SCAN+rVV10, roughly, in the small cell", "above_the_lowest_eV": 0.0, "net_spin_μB": 2, "structure": "One Ni lies 0.25 Å along the normal and 0.55 Å sideways from a site of W, with 5 Se at 2.30 (×2), 2.33 (×2) and 2.48 Å and 4 W at 2.83 (×2) and 3.37 (×2) Å. From it, that site's other neighbours are 1 Se at 3.37 Å."}, {"method": "r²SCAN+rVV10, roughly, in the small cell", "above_the_lowest_eV": 0.15, "net_spin_μB": 4, "structure": "One Ni lies 0.17 Å sideways from a site of W, with 6 Se at 2.46 (×4) and 2.54 (×2) Å and 6 W at 3.10, 3.12, 3.30 (×2) and 3.41 (×2) Å."}], "run_times": ["r²SCAN+rVV10 single point in our DFT code (48 atoms): 22 s on 4 vCPUs (AMD EPYC).", "r²SCAN+rVV10 rough relaxations of the search, up to eight in turn, in our DFT code, 22 runs (48 atoms): 102 to 1,576 s each on 4 vCPUs (AMD EPYC 9755).", "relaxations with a learned potential, and not DFT (48 atoms): 9 s on one shared H100.", "r²SCAN+rVV10 single point in our DFT code, 7 runs (108 atoms): 80 to 221 s each on 16 vCPUs (AMD EPYC 9755, Intel Xeon, Intel Xeon 6975P-C).", "r²SCAN+rVV10 relaxation in our DFT code, 18 runs (108 atoms): 118 to 571 s each on 16 vCPUs (AMD EPYC 9755, Intel Xeon 6975P-C).", "HSE06 single point in our DFT code (108 atoms): 206 s on 16 vCPUs (Intel Xeon).", "HSE06 relaxation in our DFT code, 24 runs (108 atoms): 13 to 38 s each on one H100.", "HSE06 search for a lower electronic state in our DFT code, 8 runs (108 atoms): 49 to 82 s each on one H100.", "r²SCAN+rVV10 search for a lower electronic state in our DFT code, 7 runs (108 atoms): 551 to 2,140 s each on 16 vCPUs (AMD EPYC 9755).", "screened hybrid single point in our DFT code (108 atoms): 26 s on one H100.", "screened hybrid single point with a search for a lower electronic state in our DFT code, 5 runs (108 atoms): 43 to 113 s each on one H100.", "rev-vdW-DF2 single point in our DFT code (108 atoms): 39 s on 16 vCPUs (Intel Xeon).", "rev-vdW-DF2 relaxation with a search for a lower electronic state in our DFT code, 5 runs (108 atoms): 110 to 508 s each on 16 vCPUs (AMD EPYC 9755).", "r²SCAN+rVV10 spin–orbit single point in our DFT code (108 atoms): 21 s on one H100.", "r²SCAN+rVV10 spin–orbit single point with a search for a lower electronic state in our DFT code, 5 runs (108 atoms): 23 to 51 s each on one H100."]}